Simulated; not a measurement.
{"formula": "MgRuSi2", "space_group": "Cmcm", "property": "optical response and colour of a metal", "method": {"name": "r²SCAN", "program": "dft", "known_error": "In our tests on 21 metals, its reflectance near 633 nm missed the measured one by 4 percentage points in the median, but by 19 to 28 in copper, TiN and AuAl₂, and in an earlier test by 38 in VN."}, "notes": ["The spectrum is that of independent particles, without local fields or spin–orbit coupling. The free electrons' damping isn't calculated, but taken as 0.1 eV. The transitions between bands are smeared by 0.1 eV, and their lifetimes, which would smooth peaks and dips, are left out.", "A reflectance is a flat surface's at normal incidence, and the colour is that of its mirror reflection in daylight. They and ε are means over polarisations. The film is free-standing and has that mean ε, and the sunlight is AM1.5G. The sphere is far smaller than the wavelength, and a value for a range is a mean over photon energy. The dip is the lowest clear local minimum from 390 to 750 nm, and its place is only rough.", "The lowest plasmon is taken as the first energy at which ε₁ rises through zero with an ε₂ under 2, or under 5 if that zero is sharp. The strongest peak of energy loss can lie far higher. Over 8 eV ε₁ often grazes zero, so the plasmon can be many eV wide, and another zero could have counted. Its energy hasn't been tested against measurement."], "structure": {"cell": {"a": 3.131, "b": 9.547, "c": 7.771}, "sites": [["Mg", "4c", 0, 0.046, 0.25], ["Ru", "4c", 0, 0.7742, 0.25], ["Si", "8f", 0, 0.3633, 0.03]], "relaxed_in": "r²SCAN", "starting_structure": "a guess, made by putting other elements into a known structure and scaling its cell"}, "values": {"unscreened_plasma_energy_of_free_electrons_eV": 2.25, "least_unscreened_plasma_energy_over_polarisations_eV": 2.06, "polarisation_of_plasmon_and_onset": "along c", "lowest_plasmon_eV": 19.76, "interband_onset_eV": null, "reflectance_percent": {"450 nm": 46, "550 nm": 43, "633 nm": 44, "650 nm": 44}, "permittivity_at_633_nm": {"ε1": 13, "ε2": 14}, "dip_in_reflectance": {"wavelength_nm": 720, "reflectance_percent": 42}, "interband_ε2": {"0.5 eV": 23, "0.75 eV": 46, "1 eV": 28, "1.25 eV": 14, "1.5 eV": 12, "2 eV": 14, "3 eV": 16, "5 eV": 17}, "colour_CIELAB": {"L*": 72, "a*": 1, "b*": -3, "C*": 3}, "sunlight_absorbed_by_an_opaque_piece_percent": 53, "daylight_through_a_10_nm_film_percent": 28, "width_of_hyperbolic_range_eV": 0.0, "absorption_of_a_small_sphere_in_water_um2_per_um3": {"400 to 700 nm": 8.5, "700 to 1350 nm": 5.0}, "mean_interband_ε2_from_800_to_2500_nm": 27}, "ground_state": {"method": "r²SCAN", "program": "dft", "energy_above_hull_meV_per_atom": 55, "magnetic_order": "none"}, "notes_on_the_results": {"notes": ["The free electrons' plasma energy is 2.25 eV (2.1 along a, 2.2 along b and 2.4 along c). The plasmon is given for light polarised along c, where the crystal conducts best. That polarisation's ε₁ first rises through zero at 0.27 eV, but with an ε₂ of 35 that is too damped to count as a plasmon. The lowest zero that is sharp, or has little loss, is the plasmon at 19.76 eV.", "Up to 8 eV, the mean ε₂ of the transitions between bands has local peaks of 47 at 0.8 eV and 19 at 4.1 eV. For light polarised along c, the ε₂ of the transitions between bands is already over 1 at 0.3 eV, the lowest energy that is looked at, so no onset is given. A clear window, in which it stays under 1 just above the plasmon, is looked for only where the plasmon lies under 5 eV.", "The absorption of a small sphere of it in water has no strong, clear peak between 0.5 and 5 eV, but rises to 31 μm² per μm³ by 5 eV. The sphere's plasmon needs ε₁ near −3.5 and a small ε₂.", "From 4.44 eV to 5.27 eV, ε₁ is negative for one polarisation and positive for another, and that is the widest of several such stretches. But to count as hyperbolic it has to be larger in size than ε₂ in both, and no such range is 0.05 eV wide. Within that stretch it comes nearest at 4.94 eV, where ε is −2.8 + 19i along a, 1.2 + 14i along b and 2.4 + 17i along c."]}, "run_times": {"this_property": ["r²SCAN single point with independent-particle optics (8 atoms, 576 k-points, 288-point k-mesh for the optics, 82 bands, k·p interpolation between the k-points): 63 s on 4 vCPUs (AMD EPYC)."]}}